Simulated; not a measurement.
{"formula": "NiCoTe2", "space_group": "P-4m2", "property": "relaxed structure and formation energy", "method": {"name": "r²SCAN+rVV10", "program": "dft", "known_error": "On layered crystals in our tests, it missed measured formation enthalpies by 0.08 eV per atom and volumes by 1.9% on average. Its competing phases and elements may have used any of our builds. Put on one zero, their energies agreed within 0.13 meV per atom in nine of ten, but about one magnetic run in fifty ended in another state."}, "notes": ["A learned potential took the relaxation's first steps, and DFT finished it. No distortion of lower symmetry was looked for, except any that an order of spins or orbitals brings, so the crystal may be unstable against one.", "The values with spin–orbit coupling rest on a further run, with no atom moved and the spins started along c. All the others leave it out.", "The hull is built from a list of measured and predicted phases of these elements, in the same method. Most of those were relaxed by a learned potential and then loosely by DFT, which in a few left the potential's cell as it was.", "In our tests the cohesive energies of 22 transition metals missed by 0.4 eV per atom on average, and a compound carries its elements' errors in proportion.", "The states at the Fermi level are averaged over about 0.1 eV.", "The formation energy is relative to ferromagnetic fcc Ni, ferromagnetic fcc Co (lower in r²SCAN+rVV10 than its usual form) and trigonal Te.", "r²SCAN+rVV10 can give a metal moments that are too large, or that the real one lacks, and can choose the wrong order.", "r²SCAN puts the magnetic metals Cr, Fe and Co too low in energy beside many of their compounds, so this crystal's energy above the hull may be too high."], "values": {"formation_energy_eV_per_atom": -0.087, "energy_above_hull_meV_per_atom": 107, "cohesive_energy_eV_per_atom": 3.81, "band_gap_eV": 0.0, "states_at_fermi_level_per_eV_per_atom": 0.6, "unenhanced_sommerfeld_coefficient_mJ_per_K2_per_mol_of_atoms": 1.42, "density_g_per_cm3": 7.22, "volume_Å3_per_atom": 21.43, "magnetic_order": "antiferromagnetic", "kind_of_order_is_decided_in_this_method": true, "net_moment_μB_per_formula_unit": 0.0, "formation_energy_with_spin_orbit_eV_per_atom": -0.08, "band_gap_with_spin_orbit_eV": 0.0, "states_at_fermi_level_with_spin_orbit_per_eV_per_atom": 0.61, "dimensions_of_bonding": 2, "is_polar": false, "nearest_neighbours_Å": {"Co–Te": 2.5, "Ni–Te": 2.5}, "neighbours": {"Ni": "4 Te at 2.50 Å and 4 Co at 2.67 Å [NiTe₄ tetrahedron, angles 98 to 115°]", "Co": "4 Te at 2.50 Å and 4 Ni at 2.67 Å [CoTe₄ tetrahedron, angles 98 to 115°]", "Te": "2 Ni at 2.50 Å and 2 Co at 2.50 Å"}, "shortest_distances_of_other_pairs_Å": {"Ni–Ni": 3.78, "Co–Co": 3.78}, "lowest_mixture_of_other_formulas": [{"formula": "Ni2CoTe4", "space_group": "Imma", "share_of_atoms": 0.875, "formation_energy_eV_per_atom": -0.221, "structure_is_by_analogy": true}, {"formula": "Co", "share_of_atoms": 0.125}], "energy_above_that_mixture_meV_per_atom": 107}, "structure": {"cell": {"a": 3.78, "c": 6}, "sites": [["Ni", "1a", 0, 0, 0], ["Co", "1b", 0.5, 0.5, 0], ["Te", "2g", 0, 0.5, 0.2716]], "relaxed_in": "r²SCAN+rVV10", "before_relaxation": {"source": "a calculated one from the Alexandria database", "space_group": "P-4m2", "cell": {"a": 3.778, "c": 6.151}, "sites": [["Ni", "1a", 0, 0, 0], ["Co", "1b", 0.5, 0.5, 0], ["Te", "2g", 0, 0.5, 0.2698]]}}, "notes_on_the_results": {"notes": ["Through its 4 Te, Ni shares edges with 4 Co, and corners with 4 Ni (Ni–Te–Ni 98°). Through its 4 Te, Co shares edges with 4 Ni, and corners with 4 Co (Co–Te–Co 98°).", "The strongest bonds, judged by their lengths, form layers, and the shortest contact between those is Te–Te at 3.83 Å.", "Another structure of this formula, one from the Materials Project in space group P-3m1, lies 4 meV per atom below the crystal, which counts as a tie, and its volume is about 15% smaller."]}, "run_times": {"relaxation_and_ground_state": ["The learned potential PET-OMat, first guess at the structure, which DFT may not use (4 atoms): 7 s on 4 vCPUs (Intel Xeon).", "r²SCAN+rVV10 single point, 26 runs: from 8 s (4 atoms, 150 k-points, spin-polarised, light settings) to 40 s (8 atoms, 200 k-points, spin-polarised, light settings) on 4 vCPUs (Intel Xeon), summing to 7.9 min.", "r²SCAN+rVV10 single point, 5 runs (spin-polarised, light settings): from 7 s (8 atoms, 192 k-points) to 10 s (16 atoms, 128 k-points) on 16 vCPUs (AMD EPYC), summing to 41 s.", "r²SCAN+rVV10 relaxation (4 atoms, 432 k-points, spin-polarised, 7 steps): 75 s on 4 vCPUs (Intel Xeon).", "r²SCAN+rVV10 relaxation, 3 runs (spin-polarised): from 22 s (4 atoms, 3,136 k-points, 5 steps) to 33 s (8 atoms, 1,568 k-points, 5 steps) on 16 vCPUs (AMD EPYC), summing to 82 s.", "r²SCAN+rVV10 single point with band energies (8 atoms, 1,568 k-points, bands at 114 k-points, spin-polarised): 26 s on 16 vCPUs (AMD EPYC).", "r²SCAN+rVV10 single point with density of states (8 atoms, 147 k-points, 1,176-point k-mesh for the density of states, spin-polarised): 12 s on 16 vCPUs (AMD EPYC).", "r²SCAN+rVV10+SOC single point with density of states (8 atoms, 147 k-points, 1,176-point k-mesh for the density of states): 23 s on 16 vCPUs (AMD EPYC).", "Together these used 86 vCPU-minutes."]}}